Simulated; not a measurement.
{"material": "amorphous SiO₂/largely crystalline HfO₂ with an oxide layer of 50% Ca and 50% U", "family": "dipole layers between amorphous silica and largely crystalline hafnia", "design": {"dopant": "U", "codopant": "Ca", "share": 50}, "added_cations_1e14_per_cm2": {"Ca": 3.63, "U": 3.63}, "method": "Learned potentials made this structure. NEP89 quenched the two films, and PET-MAD relaxed them, and then, with every mass set to 25 u, melted the middle of the stack at 5000 K, held it at 3200 K for 4.5 ps, cooled it to 1400 K in 9 ps and then to 100 K, and relaxed it. r²SCAN at 500 eV (PAW, Γ point, dipole correction) then relaxed it for up to 12 steps, towards 0.12 eV/Å. Atoms tagged 0 stayed where the potentials put them, and those tagged 2 moved as one body. The undoped stacks' and crystalline oxides' values were calculated beforehand in the DFT code, with the same PAW files. A threshold shift is the vacuum step of a blank, which is the same stack with a layer of HfO₂, less this stack's.", "check_against_measurements": "This method missed its check: for six elements, differences between mean shifts were 0.32 V off, where 0.25 was allowed and predicting no change gives 0.44. That supports a large change's direction, and not its size. The other quantities are unchecked. No measured shift was compared for Ca. No measured shift was compared for U.", "limits": "There is no silicon channel, gate metal or fixed charge, and the layer was put at the interface by hand. The potentials have no explicit long-range electrostatics. PET-MAD's energies favour large dipoles more than r²SCAN's do, so it probably exaggerates differences between layers. The slab's free faces can set its gap. The melt's height is fixed by an assumed volume for each oxide, which the added thickness mostly repeats.", "note": "This is one small glass. Its step scatters from glass to glass by 0.6 to 1.2 V, depending on the layer, so only the mean of many is a prediction. A state's shares are as the DFT code divides it among the atoms, and another division would give other shares.", "zero_of_the_shifts": "The blank only adds HfO₂ to HfO₂, which should shift nothing, yet its vacuum step lies 0.26 ± 0.05 V from that of the stack with no layer, for an unknown cause. So the zero of these shifts is unsure by about that much, and those from the blank were mostly more negative than the measured ones.", "threshold_shift_of_all_cells_V": {"mean": -0.321, "standard_error": 0.074, "cells": 124, "mean_from_the_stack_with_no_layer": -0.041}, "r2SCAN": {"vacuum_step_hafnia_less_silica_eV": -0.951, "slab_gap_eV": 1.294, "highest_filled_state_shares": {"Si": 0.04, "O": 0.94, "Hf": 0.0, "U": 0.0, "Ca": 0.01}, "lowest_empty_state_shares": {"Si": 0.0, "O": 0.11, "Hf": 0.0, "U": 0.88, "Ca": 0.0}, "threshold_shift_V": -0.315, "largest_force_left_eV_per_angstrom": 0.358, "dopants": {"Ca": {"effective_coordination_number": 4.25, "oxygen_bond_angstrom": 2.327, "share_of_its_oxygens_on_Si": 0.35, "share_of_its_oxygens_on_Hf": 0.47}, "U": {"effective_coordination_number": 4.54, "oxygen_bond_angstrom": 2.019, "share_of_its_oxygens_on_Si": 0.06, "share_of_its_oxygens_on_Hf": 0.61}}, "Si_O_Si_bridges": 45, "oxygens_on_one_Si": 6, "O_O_bonds": 0}, "structure_from_the_learned_potentials": {"cell_angstrom": [10.5, 10.5, 30.0], "elements": "Si O Si O O O O O O Si O O Si O O O Si O O O Si O O O Si O O O O O Si O Si Si Si Si Si Si O O O O O Si Si O O O Si O O Si O Si Si O O Si O Si O O O O Si O O O O O Si O O O O Hf O O O O Hf O O Hf O Hf Hf O O O O O Hf O Hf O Hf O Hf Hf Hf O Hf O Hf O Hf O Hf O O Hf O O Hf O Hf O O O O O O Hf Hf Hf Hf O O O O Hf O O O O O O O O O Hf O O U Ca O Ca O O O O O O O U U O O O Ca O U Ca O O O O", "tags": "110101100111101110000000111110101111000111001001001010011001101110010001122221121222121211112112111212122211222112112211121112211222222211112212111111111111111111111111", "positions_angstrom": [[9.041, 3.586, 12.747], [8.314, 2.116, 12.921], [9.562, 9.841, 6.679], [9.917, 0.438, 11.537], [8.583, 8.67, 6.07], [0.061, 3.278, 12.253], [2.331, 1.829, 12.081], [3.155, 3.699, 8.234], [9.185, 4.072, 5.974], [2.551, 5.95, 11.249], [3.539, 0.605, 10.05], [10.055, 8.373, 11.556], [7.691, 7.266, 9.732], [2.905, 9.26, 7.966], [3.893, 8.539, 10.117], [6.088, 3.502, 10.19], [2.862, 9.69, 9.55], [1.441, 1.63, 7.669], [7.373, 2.01, 6.153], [2.531, 6.176, 7.684], [7.741, 3.559, 6.605], [5.068, 5.57, 7.963], [2.299, 7.861, 5.743], [6.284, 1.317, 8.425], [3.675, 0.922, 11.679], [1.332, 3.045, 9.978], [1.124, 9.65, 13.172], [2.25, 4.546, 12.075], [6.658, 6.098, 10.184], [8.574, 0.166, 7.695], [7.165, 8.718, 12.227], [7.752, 3.458, 8.26], [4.126, 8.478, 11.699], [7.0, 2.471, 9.348], [6.493, 4.784, 11.12], [8.404, 0.922, 11.771], [7.122, 0.737, 7.168], [2.515, 6.272, 6.066], [0.587, 4.054, 7.689], [4.961, 1.628, 12.21], [5.414, 4.956, 12.275], [3.554, 5.581, 10.071], [2.121, 0.061, 5.765], [1.067, 1.28, 6.1], [10.144, 6.808, 11.272], [4.037, 5.784, 5.589], [10.129, 0.573, 5.766], [1.453, 9.649, 10.368], [3.575, 5.255, 8.518], [0.416, 9.106, 7.19], [9.683, 3.582, 19.792], [7.108, 8.424, 6.769], [9.926, 5.981, 12.653], [5.492, 5.781, 6.403], [1.964, 9.177, 6.64], [7.448, 10.3, 12.454], [5.597, 8.277, 12.252], [1.657, 3.068, 8.406], [7.347, 8.009, 8.329], [1.523, 3.115, 11.565], [9.15, 6.574, 9.983], [6.373, 9.893, 6.61], [3.287, 7.112, 12.178], [1.144, 6.462, 10.701], [0.473, 9.688, 11.735], [0.985, 2.749, 5.391], [1.237, 5.369, 5.518], [7.936, 1.653, 10.396], [6.233, 7.219, 6.137], [6.572, 4.59, 6.077], [0.334, 4.105, 6.088], [7.564, 8.54, 10.69], [10.251, 6.437, 15.395], [2.265, 8.218, 22.788], [0.502, 3.285, 24.603], [4.014, 7.105, 23.075], [5.759, 5.698, 22.589], [4.811, 5.849, 16.525], [4.126, 2.023, 20.932], [7.518, 0.478, 24.54], [3.827, 9.381, 18.172], [4.01, 3.289, 24.602], [0.508, 0.476, 24.546], [4.008, 1.854, 23.077], [4.01, 4.078, 14.402], [0.514, 7.102, 23.082], [8.418, 6.256, 14.434], [7.506, 3.288, 24.599], [7.153, 4.66, 20.671], [0.425, 6.528, 20.903], [0.524, 1.644, 21.022], [2.483, 9.322, 16.775], [9.256, 4.438, 24.176], [5.203, 7.628, 14.817], [6.097, 7.572, 16.841], [2.252, 0.442, 22.592], [9.239, 1.579, 20.104], [8.056, 3.983, 16.835], [5.85, 3.073, 20.5], [2.256, 4.437, 24.177], [2.335, 1.306, 20.34], [5.758, 2.969, 22.782], [8.773, 8.366, 19.194], [4.006, 5.729, 24.543], [0.504, 1.851, 23.074], [4.02, 8.537, 24.603], [5.785, 6.333, 20.083], [0.412, 4.186, 16.809], [5.759, 4.439, 24.171], [7.513, 8.538, 24.601], [5.764, 8.222, 22.78], [9.08, 5.267, 20.503], [1.588, 1.793, 18.503], [9.257, 5.698, 22.596], [2.233, 5.824, 20.448], [8.854, 1.531, 18.09], [9.267, 9.69, 24.172], [9.267, 8.219, 22.788], [7.455, 1.864, 20.935], [10.28, 8.323, 17.801], [2.548, 10.018, 19.564], [0.518, 8.534, 24.609], [4.833, 4.6, 19.567], [0.075, 6.436, 17.338], [1.915, 3.727, 18.122], [7.509, 1.854, 23.07], [5.767, 9.687, 24.172], [7.636, 7.242, 20.698], [2.687, 6.477, 14.654], [5.761, 0.445, 22.589], [7.505, 5.73, 24.548], [7.514, 7.105, 23.076], [4.01, 0.478, 24.545], [2.255, 2.966, 22.791], [9.262, 0.444, 22.585], [2.25, 5.693, 22.593], [3.941, 6.815, 20.929], [6.628, 5.146, 14.622], [5.306, 9.528, 16.575], [1.755, 5.892, 18.401], [0.508, 5.726, 24.553], [2.265, 9.687, 24.177], [0.072, 1.509, 15.867], [9.256, 2.972, 22.783], [9.296, 2.724, 16.331], [0.659, 10.356, 17.652], [2.175, 3.889, 20.103], [1.018, 5.056, 14.183], [7.754, 0.77, 15.902], [7.329, 9.037, 18.073], [7.852, 7.739, 13.279], [6.378, 2.688, 18.589], [4.888, 7.761, 18.654], [3.604, 9.869, 12.38], [9.196, 6.239, 18.749], [4.605, 5.86, 14.275], [6.546, 0.615, 17.311], [5.142, 0.457, 18.624], [7.951, 4.403, 11.858], [6.578, 5.93, 18.214], [5.876, 2.854, 13.69], [3.671, 3.544, 17.344], [5.637, 4.173, 17.327], [2.558, 8.821, 14.551], [9.19, 4.089, 14.302], [7.833, 7.176, 16.077], [9.517, 10.074, 19.747], [5.806, 2.459, 16.14]]}, "structure_after_r2SCAN": {"cell_angstrom": [10.5, 10.5, 30.0], "elements": "Si O Si O O O O O O Si O O Si O O O Si O O O Si O O O Si O O O O O Si O Si Si Si Si Si Si O O O O O Si Si O O O Si O O Si O Si Si O O Si O Si O O O O Si O O O O O Si O O O O Hf O O O O Hf O O Hf O Hf Hf O O O O O Hf O Hf O Hf O Hf Hf Hf O Hf O Hf O Hf O Hf O O Hf O O Hf O Hf O O O O O O Hf Hf Hf Hf O O O O Hf O O O O O O O O O Hf O O U Ca O Ca O O O O O O O U U O O O Ca O U Ca O O O O", "tags": "110101100111101110000000111110101111000111001001001010011001101110010001122221121222121211112112111212122211222112112211121112211222222211112212111111111111111111111111", "positions_angstrom": [[8.978, 3.652, 12.764], [8.298, 2.169, 12.955], [9.562, 9.841, 6.679], [9.85, 0.504, 11.489], [8.583, 8.67, 6.07], [-0.016, 3.359, 12.232], [2.255, 1.898, 12.095], [3.155, 3.699, 8.234], [9.185, 4.072, 5.974], [2.504, 5.988, 11.197], [3.495, 0.702, 10.043], [10.024, 8.45, 11.462], [7.621, 7.28, 9.748], [2.905, 9.26, 7.966], [3.942, 8.666, 10.113], [6.035, 3.53, 10.163], [2.861, 9.765, 9.53], [1.441, 1.63, 7.669], [7.373, 2.01, 6.153], [2.531, 6.176, 7.684], [7.741, 3.559, 6.605], [5.068, 5.57, 7.963], [2.299, 7.861, 5.743], [6.284, 1.317, 8.425], [3.605, 1.012, 11.674], [1.306, 3.086, 9.975], [1.044, 9.771, 13.113], [2.179, 4.618, 12.062], [6.589, 6.114, 10.186], [8.574, 0.166, 7.695], [7.087, 8.794, 12.26], [7.752, 3.458, 8.26], [4.07, 8.551, 11.698], [6.964, 2.499, 9.34], [6.434, 4.796, 11.12], [8.349, 0.998, 11.784], [7.122, 0.737, 7.168], [2.515, 6.272, 6.066], [0.587, 4.054, 7.689], [4.87, 1.722, 12.252], [5.347, 4.979, 12.267], [3.537, 5.586, 10.064], [2.121, 0.061, 5.765], [1.067, 1.28, 6.1], [10.118, 6.878, 11.232], [4.037, 5.784, 5.589], [10.129, 0.573, 5.766], [1.444, 9.717, 10.335], [3.575, 5.255, 8.518], [0.416, 9.106, 7.19], [9.193, 3.895, 19.824], [7.108, 8.424, 6.769], [9.916, 6.109, 12.651], [5.492, 5.781, 6.403], [1.964, 9.177, 6.64], [7.363, 10.378, 12.429], [5.51, 8.301, 12.365], [1.657, 3.068, 8.406], [7.347, 8.009, 8.329], [1.446, 3.186, 11.567], [9.083, 6.604, 9.995], [6.373, 9.893, 6.61], [3.231, 7.172, 12.08], [1.1, 6.498, 10.636], [0.42, 9.771, 11.669], [0.985, 2.749, 5.391], [1.237, 5.369, 5.518], [7.89, 1.722, 10.412], [6.233, 7.219, 6.137], [6.572, 4.59, 6.077], [0.334, 4.105, 6.088], [7.434, 8.537, 10.724], [10.287, 6.656, 15.317], [1.764, 8.679, 22.816], [0.001, 3.745, 24.631], [3.513, 7.565, 23.102], [5.258, 6.158, 22.617], [4.618, 6.134, 16.507], [3.576, 2.372, 20.943], [7.017, 0.938, 24.568], [3.607, 9.609, 18.235], [3.509, 3.749, 24.629], [0.007, 0.936, 24.573], [3.506, 2.314, 23.104], [3.852, 4.53, 14.447], [0.013, 7.562, 23.109], [8.471, 6.383, 14.401], [7.005, 3.748, 24.627], [6.647, 4.963, 20.78], [-0.136, 7.199, 20.932], [0.094, 2.049, 21.066], [2.298, 9.692, 16.817], [8.755, 4.898, 24.204], [5.531, 7.898, 15.026], [6.139, 7.767, 17.003], [1.751, 0.902, 22.619], [8.8, 1.899, 20.192], [7.5, 4.032, 16.658], [5.347, 3.372, 20.563], [1.755, 4.897, 24.204], [1.883, 1.422, 20.465], [5.257, 3.43, 22.809], [8.587, 8.664, 19.44], [3.505, 6.189, 24.57], [0.003, 2.312, 23.102], [3.519, 8.997, 24.631], [5.34, 6.646, 20.186], [-0.226, 4.458, 17.065], [5.258, 4.899, 24.198], [7.012, 8.998, 24.628], [5.263, 8.682, 22.807], [8.547, 5.564, 20.586], [1.218, 2.129, 18.688], [8.756, 6.158, 22.623], [1.663, 6.444, 20.446], [8.235, 1.787, 18.166], [8.766, 10.15, 24.2], [8.766, 8.68, 22.815], [6.983, 2.226, 20.965], [9.958, 8.596, 17.924], [2.212, 10.194, 19.585], [0.018, 8.995, 24.636], [4.363, 4.902, 19.604], [-0.551, 6.727, 17.295], [1.32, 4.114, 18.376], [7.008, 2.314, 23.098], [5.266, 10.147, 24.199], [7.153, 7.575, 20.791], [2.851, 7.001, 14.565], [5.26, 0.905, 22.617], [7.004, 6.19, 24.576], [7.013, 7.565, 23.103], [3.509, 0.938, 24.572], [1.754, 3.426, 22.819], [8.761, 0.905, 22.612], [1.749, 6.154, 22.621], [3.481, 7.258, 20.92], [6.566, 5.42, 14.529], [5.119, 9.817, 16.678], [1.17, 6.31, 18.428], [0.007, 6.187, 24.581], [1.764, 10.147, 24.204], [-0.218, 1.752, 16.094], [8.755, 3.432, 22.81], [8.903, 2.916, 16.351], [0.452, 10.584, 17.781], [1.605, 4.526, 20.273], [1.242, 5.415, 14.219], [7.361, 1.215, 15.859], [7.177, 9.214, 18.15], [7.845, 7.893, 13.333], [5.859, 3.028, 18.634], [4.683, 7.98, 18.653], [3.554, 9.952, 12.371], [8.732, 6.569, 18.908], [4.704, 6.26, 14.219], [6.19, 0.967, 17.366], [4.835, 0.688, 18.759], [7.906, 4.463, 11.85], [6.238, 6.056, 18.31], [5.546, 3.066, 13.775], [3.032, 4.09, 17.396], [5.056, 4.466, 17.433], [2.472, 9.262, 14.606], [9.094, 4.233, 14.298], [7.952, 7.07, 16.292], [9.306, 10.452, 19.808], [5.166, 2.569, 16.302]]}, "run_times": ["melt and quench of 2 cells with the learned potential PET-MAD, 64 runs (168 atoms): 3,967 to 7,503 s each on 4 vCPUs (AMD EPYC).", "r²SCAN relaxation, 128 runs (168 atoms): 435 to 2,648 s each on 16 vCPUs (AMD EPYC, Intel Xeon).", "HSE06 single point, 4 runs (168 atoms): 721 to 2,052 s each on 16 vCPUs (AMD EPYC, Intel Xeon)."]}